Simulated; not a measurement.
{"formula": "Sr2Ca3LaTe6", "space_group": "C2/m", "property": "electric field gradients and quadrupole couplings", "method": {"name": "r²SCAN+rVV10", "program": "dft", "known_error": "In our tests on 74 crystals, 83 quadrupole couplings of various elements lay typically 10% from the measured ones, and within 25% four times in five, though small ones can be far off."}, "notes": ["Spin–orbit coupling is left out, which can move the gradients at and beside Te. In our tests it moved some heavy elements' by next to nothing, and Bi's in Bi₂Se₃ by over half."], "caution": "Some of these results are doubtful; see the notes after them.", "values": {"sites": null}, "structure": {"cell": {"a": 19.916, "b": 4.553, "c": 9.162, "beta": 103.16}, "sites": [["Sr", "4i", 0.333, 0, 0.1651], ["Ca", "2a", 0, 0, 0], ["Ca", "4i", 0.333, 0, 0.6669], ["La", "2c", 0, 0, 0.5], ["Te", "4i", 0.1634, 0, 0.0914], ["Te", "4i", 0.1677, 0, 0.5754], ["Te", "4i", 0.4972, 0, 0.7534]], "relaxed_in": "r²SCAN+rVV10", "starting_structure": "a calculated one from the Alexandria database"}, "ground_state": {"method": "r²SCAN+rVV10", "program": "dft", "energy_above_hull_meV_per_atom": 29, "magnetic_order": "none"}, "notes_on_the_results": {"notes": ["The gradients are for atoms at rest. Vzz is the tensor's principal value of largest size, in 10²¹ V/m², and η its asymmetry. C_Q is the size of eQVzz/h, for ¹³⁹La, which has spin 7/2 and Q = +206 mb (Stone, IAEA, INDC(NDS)-0833, 2021). A site's number counts its element's sites in the structure's order. None is given as a value, since a gradient at La didn't settle.", "The gradient at La didn't settle, since its Vzz of about −0.85 changes by 0.23 on a coarser mesh of k-points.", "Vzz at other sites: Sr −0.34, Ca1 −0.60, Ca2 +0.43, Te1 +0.89, Te2 +1.36, Te3 −1.17.", "At another element's site that isn't called unsure, a coarser mesh of k-points may change the gradient by up to a quarter, or by 0.04 × 10²¹ V/m² where it is small.", "The remaining notes are on the crystal's structure and ground state.", "The ground state's Fermi level lies about 0.7 eV above a gap of about 1.5 eV, with 1 electron between them for every 12 atoms."]}, "run_times": {"this_property": ["r²SCAN+rVV10 single point with electric field gradients, 2 runs (12 atoms): 22 s (240 k-points) and 38 s (576 k-points) on 16 vCPUs (AMD EPYC)."]}}